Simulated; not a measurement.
{"formula": "RbNaNbCl6", "space_group": "P-31c", "property": "magnetic ordering temperature, exchange couplings and magnons", "method": {"name": "r²SCAN+rVV10 fit to collinear orders' energies, with a classical Monte Carlo", "program": "The DFT code and UppASD 6.0.2", "known_error": "On insulators in our tests, it came within a quarter of the measured ordering temperature for 8 of 17, and was mostly too high."}, "notes": ["These values belong to the calculated collinear order, which may well not be the real one, and another order would have others.", "The couplings are from the energies of collinear orders, with the relaxed crystal held. 9 runs were made, in cells of up to 36 atoms. The k-meshes have 18 to 48 points. The order's distortion, which is averaged out of the structure, is left out of these runs too. It lowers the calculated order, so the model can understate that order's stability and its ordering temperature.", "The Curie–Weiss temperature is much rougher than an ordering temperature, and can have the wrong sign where couplings compete.", "With the same couplings, quantum spins S would have mean-field and Curie–Weiss temperatures (S + 1)/S times as large as these classical ones.", "The remaining notes are on the crystal's structure and ground state.", "Without a U, the gap in r²SCAN+rVV10 of a compound with moments on an open d shell can be several times too narrow.", "r²SCAN+rVV10 can choose the wrong magnetic order, or give one to a crystal that really has none."], "caution": "Some of these results are doubtful; see the notes after them.", "values": {"curie_temperature_K": null}, "structure": {"cell": {"a": 6.83, "c": 13.68}, "sites": [["Rb", "2b", 0, 0, 0], ["Na", "2c", "1/3", "2/3", 0.25], ["Nb", "2d", "2/3", "1/3", 0.25], ["Cl", "12i", 0.0366, 0.3876, 0.6462]], "relaxed_in": "r²SCAN+rVV10", "starting_structure": "a calculated one from the Alexandria database"}, "ground_state": {"method": "r²SCAN+rVV10", "program": "dft", "energy_above_hull_meV_per_atom": 57, "magnetic_order": "ferromagnetic", "kind_of_order_is_decided_in_this_method": false}, "notes_on_the_results": {"notes": ["Those differ slightly, which adds to the error of any difference between the runs, and can by itself fail a check.", "The fit is too poor for any of the figures below to be given as a value. Such a misfit comes from couplings of more than two spins, from orbitals that are filled differently in different orders, or from longer couplings than could be fitted.", "They are fitted to E = −Σ J e·e over pairs of unit vectors, so a positive J favours parallel spins. There are 2 couplings, out to 7.9 Å, which take in those of longer bonds. Of the couplings, 1 is too small to tell from none, and taken as none. The fit misses the energies by 3.3 meV per spin, where those energies span 7.1 meV per spin. The spins are Nb 1.0 μB, by the orders' net moments.", "The chief couplings in meV, each with the first atom's number of such neighbours: Nb–Nb +0.07 (6 at 7.90 Å).", "All of one atom's couplings add up to: Nb +0.44 meV.", "In the model this order is stable against every small turn, so no spiral, canting or other order lies lower.", "In a classical Monte Carlo (UppASD) it orders at 1.2 K, against 1.7 K in mean field. The Curie–Weiss temperature is +1.7 K for these classical spins.", "Magnons, by UppASD's linear spin-wave theory without anisotropy: their band is 1.8 meV wide, and the stiffness D of ħω = Dq² is 6.2 meV Å², the geometric mean of three principal values that run from 3.4 to 21. That is an exchange stiffness A of 0.01 pJ/m.", "The remaining notes are on the crystal's structure and ground state.", "The magnetic order is undecided, since the lowest states are too close to rank with confidence.", "The gap depends on the order: in r²SCAN+rVV10 and on the same k-points, another state, with opposed spins and no net moment, has a gap that is 0.08 eV wider.", "A distortion to a lower symmetry strains the crystal by up to 0.6% and shifts atoms by up to 0.04 Å, which is averaged out in the structure that is given."]}, "run_times": {"this_property": ["r²SCAN+rVV10 single point, 4 runs (48 k-points, spin-polarised): from 33 s (18 atoms) to 3.3 min (36 atoms) on 16 vCPUs, summing to 5.1 min.", "r²SCAN+rVV10 single point, 5 runs (36 atoms, spin-polarised): from 10 s (20 k-points) to 49 s (18 k-points) on 16 vCPUs, summing to 2.4 min.", "UppASD, classical Heisenberg Monte Carlo temperature scan with the model's ground state and spin waves (2 spins and 6 couplings per cell, supercells of some thousands of spins): 18 s on 16 vCPUs (Intel Xeon).", "Together these used 2.1 vCPU-hours."]}}